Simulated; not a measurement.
{"formula": "NaNbO3", "space_group": "P4/mbm", "property": "relaxed structure and formation energy", "method": {"name": "r²SCAN", "program": "dft", "known_error": "On oxides and halides in our tests, it missed measured formation enthalpies by 0.07 eV per atom and volumes by 1% on average. Its competing phases and elements may have used any of our builds. Put on one zero, their energies agreed within 0.13 meV per atom in nine of ten, but about one magnetic run in fifty ended in another state."}, "notes": ["The hull is built from a list of measured and predicted phases of these elements, in the same method. Most of those were relaxed by a learned potential and then loosely by DFT, which in a few left the potential's cell as it was.", "In our tests the cohesive energies of 22 transition metals missed by 0.4 eV per atom on average, and a compound carries its elements' errors in proportion.", "A label such as O1 counts that element's sites, in the structure's order.", "The formation energy is relative to bcc Na, bcc Nb and O₂ molecules.", "A real form can lie above another if it is made at high pressure or temperature. DFT can also misrank two forms, as r²SCAN puts rutile above anatase, and hcp Co above bcc.", "The gap in r²SCAN is typically 20 to 30% too narrow, by our tests."], "structure": {"cell": {"a": 5.478, "c": 3.961}, "sites": [["Na", "2c", 0, 0.5, 0.5], ["Nb", "2a", 0, 0, 0], ["O", "2b", 0, 0, 0.5], ["O", "4g", 0.1966, 0.6966, 0]], "relaxed_in": "r²SCAN", "before_relaxation": {"source": "a measured one from the Crystallography Open Database", "space_group": "P4/mbm", "cell": {"a": 5.569, "c": 3.944}, "sites": [["Na", "2c", 0, 0.5, 0.5], ["Nb", "2a", 0, 0, 0], ["O", "2b", 0, 0, 0.5], ["O", "4g", 0.2281, 0.7281, 0]]}}, "values": {"formation_energy_eV_per_atom": -2.727, "energy_above_hull_meV_per_atom": 15, "cohesive_energy_eV_per_atom": 5.93, "band_gap_eV": 2.11, "gap_is_direct": false, "least_direct_gap_eV": 2.43, "density_g_per_cm3": 4.58, "volume_Å3_per_atom": 11.89, "magnetic_order": "none", "dimensions_of_bonding": 3, "is_polar": false, "nearest_neighbours_Å": {"Nb–O": 1.98, "Na–O": 2.5}, "neighbours": {"Na": "12 O (4 at 2.50, 4 at 2.74 and 4 at 3.07 Å) [distorted NaO₁₂ cuboctahedron]", "Nb": "6 O at 1.98 Å [NbO₆ octahedron]", "O1": "2 Nb at 1.98 Å (180° apart) and 4 Na at 2.74 Å", "O2": "2 Nb at 1.98 Å (156° apart) and 4 Na (2 at 2.50 and 2 at 3.07 Å)"}, "shortest_distances_of_other_pairs_Å": {"Na–Nb": 3.38, "Na–Na": 3.87, "Nb–Nb": 3.87}, "lowest_mixture_of_other_formulas": [{"formula": "Na2Nb4O11", "space_group": "Cc", "share_of_atoms": 0.68, "formation_energy_eV_per_atom": -2.81, "structure_is_from": "the Materials Project"}, {"formula": "Na3NbO4", "space_group": "C2/m", "share_of_atoms": 0.32, "formation_energy_eV_per_atom": -2.438, "structure_is_from": "the Materials Project"}], "energy_above_that_mixture_meV_per_atom": -36}, "measured": ["Measured at 888 K: a = 5.569 Å and c = 3.944 Å (Darlington and Knight, Acta Crystallographica B, 1999; COD 2002944). That crystal was hot, and may have another form when cold. The relaxed one has no thermal expansion. The relaxed volume is 2.8% smaller. In the measured cell, the relaxed fractional coordinates put every atom within 0.25 Å of its measured place.", "Measured on NaNbO3 (Pbcm): band gap 3.4 eV (approximate typical value).", "Measured on NaNbO3 (Pbcm): band gap 3.28 eV (approximate).", "Measured on NaNbO3 (Pbcm): band gap 3.26 eV.", "Measured on NaNbO3 (lueshite, Pbcm): density 4.44 g/cm³.", "Measured on NaNbO3 (orthorhombic, Pbcm): density 4.55 g/cm³.", "Measured on NaNbO3 (Pbcm): formation enthalpy -1315.9 kJ/mol (298 K).", "Measured on NaNbO3 (orthorhombic, Pbcm): formation enthalpy -1287 kJ/mol (298 K).", "Measured on NaNbO3 (Pbcm): smallest direct gap 4.45 eV (295 K, spectroscopic ellipsometry).", "Measured on NaNbO3 (Pbcm): volume 11.88 Å³/atom (diffraction).", "Measured on NaNbO3 (Pbcm): volume 11.89 Å³/atom (diffraction).", "Measured on NaNbO3 (Pbcm): volume 11.92 Å³/atom (diffraction)."], "notes_on_the_results": {"notes": ["DFT reaches this structure both by itself and after a learned potential has taken the relaxation's first steps. No distortion of lower symmetry was looked for, except any that an order of spins or orbitals brings, so the crystal may be unstable against one.", "Through its 12 O, Na shares faces with 6 Na and 8 Nb, and corners with 12 Na. Through its 6 O, Nb shares faces with 8 Na, and corners with 6 Nb (Nb–O–Nb 156 to 180°).", "The crystal lies 15 meV per atom above another structure of this formula, a measured one (COD 9013407) in space group R3c. That structure has a formation energy of −2.741 eV per atom and 11.9 Å³ per atom, and is listed with 10 atoms in its primitive cell. On its own mesh of k-points, that structure's gap is 3.3 eV in r²SCAN.", "No moments survive from a start with parallel spins.", "The band gap is indirect, from Z to Γ. The least direct gap lies at Z."]}, "run_times": {"relaxation_and_ground_state": ["The learned potential PET-MAD, first guess at the structure, which DFT may not use (10 atoms): 12 s on 4 vCPUs (AMD EPYC).", "r²SCAN single point, 3 runs (10 atoms): from 4 s (300 k-points) to 7 s (72 k-points, spin-polarised) on 4 vCPUs, summing to 17 s.", "r²SCAN relaxation, 2 runs (10 atoms, 5 steps): 4 s (48 k-points) and 5 s (72 k-points) on 4 vCPUs (AMD EPYC 9R45).", "r²SCAN single point with band energies, 4 runs (10 atoms, 72 k-points): from 4 s (bands at 7 k-points) to 7 s (bands at 27 k-points) on 4 vCPUs (Intel Xeon), summing to 23 s.", "Together these used 4.1 vCPU-minutes."]}}